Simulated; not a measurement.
{"formula": "V3Ni2N", "space_group": "P4_132", "property": "plasma frequency and Fermi velocity", "method": {"name": "r²SCAN", "program": "The DFT code and BoltzTraP2 26.3.1", "known_error": "In our tests on 28 metals, its plasma frequencies missed the measured ones by 13% in the median and were mostly too high, most of all in the magnets Fe and FeSn, at 1.7 and 2.6 times the measured."}, "notes": ["BoltzTraP2 interpolated the bands from 950 irreducible k-points. The sums over the Fermi surface are at 300 K, without spin–orbit coupling. The plasma frequency is Drude's, unscreened. All electrons are taken to have one mean free path λ, which isn't calculated. Correlations that make electrons heavier are left out.", "These are the figures of the magnetic order that is given, and can change much with that order."], "caution": "The crystal's structure or ground state is in some doubt; see the notes after the results.", "values": {"plasma_frequency_eV": 1.74, "rms_fermi_velocity_1e5_m_per_s": 1.15, "resistivity_times_mean_free_path_1e-16_ohm_m2": 20.2}, "structure": {"cell": {"a": 6.358}, "sites": [["V", "12d", 0.125, 0.2051, 0.4551], ["Ni", "8c", 0.0694, 0.0694, 0.0694], ["N", "4a", 0.375, 0.375, 0.375]], "relaxed_in": "r²SCAN", "starting_structure": "a calculated one from the Alexandria database"}, "ground_state": {"method": "r²SCAN", "program": "dft", "energy_above_hull_meV_per_atom": 53, "magnetic_order": "antiferromagnetic", "kind_of_order_is_decided_in_this_method": false}, "notes_on_the_results": {"notes": ["On their own k-mesh, these sums have 0.94 states per eV and atom at the Fermi level.", "The remaining notes are on the crystal's structure and ground state.", "The magnetic order is undecided, since the lowest states are too close to rank with confidence. DFT often gives a metal weak moments that the real one lacks, so this one's may not be real."]}, "run_times": {"this_property": ["r²SCAN single point with band energies, 14 runs (24 atoms, 500 k-points, spin-polarised): from 2.2 min (bands at 237 k-points) to 8.2 min (bands at 208 k-points) on 16 vCPUs, summing to 66 min.", "BoltzTraP2, band interpolation and Boltzmann transport, 4 runs (24 atoms): from 12 s (34 bands, 134 irreducible k-points) to 18 s (34 bands, 950 irreducible k-points) on 4 vCPUs (AMD EPYC), summing to 56 s.", "Together these used 18 vCPU-hours."]}}